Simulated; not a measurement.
{"formula": "Tl4PoBr2", "space_group": "I-42d", "property": "Bader charges", "method": {"name": "r²SCAN+rVV10, with Bader's analysis of the density", "program": "our DFT code", "known_error": "In our tests on over 100 crystals, our DFT code's and VASP's mean charges of an element differed by 0.01 e in the median, and by about 0.3 e at most, in perchlorates, where our DFT code's match a calculation with all the electrons."}, "notes": ["A Bader charge is not an oxidation state: in a salt it's usually smaller, and in an alloy it also counts how the atoms share the space.", "Our own script averages the atoms' charges, and gives any maximum of the density on a bond between two like atoms of a non-metal or metalloid to those atoms.", "The values leave out spin–orbit coupling.", "The remaining notes are on the crystal's structure and ground state.", "Nearly all the compounds of Po from which the hull is built are copies of like elements' compounds, so a missing competing phase is likelier than usual.", "The ground state's two gaps alone don't show whether spin–orbit coupling has inverted the bands.", "Without spin–orbit coupling, the gap in r²SCAN+rVV10 of a compound of Pb, Bi or Po can be far wider than the real one, as it is in PbTe and Bi₂Te₃.", "With spin–orbit coupling a gap in r²SCAN+rVV10 is usually too narrow, unless the bands are inverted, so it needn't be nearer the real one than the gap without."], "values": {"mean_charges_e": {"Tl": 0.51, "Po": -0.68, "Br": -0.68}, "mean_basin_volumes_Å3": {"Tl": 31.5, "Po": 44.1, "Br": 34.9}}, "structure": {"cell": {"a": 9.762, "c": 10.074}, "sites": [["Tl", "16e", 0.0751, 0.1703, 0.3014], ["Po", "4a", 0, 0, 0], ["Br", "8d", 0.3557, 0.25, 0.125]], "relaxed_in": "r²SCAN+rVV10", "starting_structure": "a guess, made by putting other elements into another crystal's structure, with its cell estimated from like compounds, by learned potentials and a fit to DFT's volumes"}, "ground_state": {"method": "r²SCAN+rVV10", "program": "our DFT code", "energy_above_hull_meV_per_atom": 26, "magnetic_order": "none"}, "run_times": {"this_property": ["Our DFT code, r²SCAN+rVV10 single point with Bader charges (14 atoms, 5×5×5 k-mesh): 97 s on 4 vCPUs (Intel Xeon)."]}}